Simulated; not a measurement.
{"formula": "C15H9NO4", "space_group": "P-1", "property": "relaxed structure and formation energy", "method": {"name": "r²SCAN+rVV10", "program": "dft", "known_error": "On molecular and organic crystals with hydrogen in our tests, none with a Hubbard U, it put 14 formation energies 0.1 eV per atom below their measured enthalpies, and made volumes 5% too small, on average. Its competing phases and elements may have used any of our builds. Put on one zero, their energies agreed within 0.13 meV per atom in nine of ten, but about one magnetic run in fifty ended in another state."}, "notes": ["The hull is built from a list of measured and predicted phases of these elements, in the same method. Most of those were relaxed by a learned potential and then loosely by DFT, which in a few left the potential's cell as it was.", "The formation energy leaves out zero-point energy, which matters with so much hydrogen.", "The cohesive energy is relative to free atoms, and not to free molecules.", "An organic compound can lie far above the hull and still keep, since its bonds change only over high barriers.", "The groups are judged by their atoms' distances, and leave out bonds to metals.", "A label such as C1 counts that element's sites, in the structure's order.", "The formation energy is relative to graphite, H₂ molecules, O₂ molecules and N₂ molecules.", "Our list of phases has no other structure of this formula, so none was compared."], "caution": "Some of these results are doubtful; see the notes after them.", "values": {"formation_energy_eV_per_atom": -0.103, "energy_above_hull_meV_per_atom": 369, "cohesive_energy_eV_per_atom": 5.37, "band_gap_eV": 1.66, "gap_is_direct": false, "least_direct_gap_eV": 1.7, "density_g_per_cm3": 1.59, "volume_Å3_per_atom": 9.64, "magnetic_order": "none", "covalent_groups_of_non_metals_per_formula_unit": {"C15H9NO4": 1}, "dimensions_of_bonding": 0, "is_polar": false, "nearest_neighbours_Å": {"C–H": 1.08, "C–O": 1.22, "O–N": 1.23, "C–C": 1.35}, "neighbours": {"C1 and C9": "3 C at 1.39 to 1.46 Å", "C2, C4, C5, C7, C8, C10, C11, C12 and C15": "1 H at 1.08 to 1.09 Å and 2 C at 1.35 to 1.44 Å (C–C–C 116 to 129°)", "C3 and C6": "1 O at 1.37 to 1.38 Å and 2 C at 1.35 to 1.49 Å", "C13": "2 C at 1.39 Å and 1 N at 1.45 Å", "C14": "1 O at 1.22 Å and 2 C at 1.46 and 1.49 Å", "H1, H2, H3, H4, H5, H6, H7, H8 and H9": "1 C at 1.08 to 1.09 Å", "O1": "2 C at 1.37 and 1.38 Å (107° apart)", "O2 and O3": "1 N at 1.23 Å", "O4": "1 C at 1.22 Å", "N": "2 O at 1.23 Å (124° apart) and 1 C at 1.45 Å"}, "lowest_mixture_of_other_formulas": [{"formula": "C", "share_of_atoms": 0.5}, {"formula": "(NH4)2CO3·H2O", "space_group": "Pnma", "share_of_atoms": 0.293, "formation_energy_eV_per_atom": -0.855, "structure_is_from": "OQMD"}, {"formula": "H2O", "space_group": "R-3", "share_of_atoms": 0.207, "formation_energy_eV_per_atom": -1.067, "structure_is_from": "the Materials Project"}], "energy_above_that_mixture_meV_per_atom": 369}, "structure": {"cell": {"a": 6.427, "b": 7.262, "c": 12.426, "alpha": 101.72, "beta": 91.34, "gamma": 99.6}, "sites": [["C", "2i", 0.0078, 0.3282, 0.3309], ["C", "2i", 0.0371, 0.6175, 0.8544], ["C", "2i", 0.0514, 0.8303, 0.3485], ["C", "2i", 0.0535, 0.1331, 0.8604], ["C", "2i", 0.0914, 0.3873, 0.2372], ["C", "2i", 0.1173, 0.2715, 0.5158], ["C", "2i", 0.157, 0.9123, 0.182], ["C", "2i", 0.154, 0.3304, 0.4211], ["C", "2i", 0.1593, 0.2141, 0.6911], ["C", "2i", 0.2145, 0.8942, 0.2876], ["C", "2i", 0.2124, 0.7315, 0.6686], ["C", "2i", 0.2142, 0.1972, 0.7975], ["C", "2i", 0.2527, 0.6819, 0.8518], ["C", "2i", 0.281, 0.2796, 0.6045], ["C", "2i", 0.3418, 0.7376, 0.7599], ["H", "2i", 0.028, 0.4278, 0.0739], ["H", "2i", 0.0914, 0.1193, 0.9434], ["H", "2i", 0.2596, 0.4395, 0.2377], ["H", "2i", 0.2788, 0.9632, 0.131], ["H", "2i", 0.2813, 0.7708, 0.596], ["H", "2i", 0.319, 0.3885, 0.4138], ["H", "2i", 0.377, 0.924, 0.3203], ["H", "2i", 0.377, 0.2358, 0.8307], ["H", "2i", 0.5109, 0.7829, 0.7606], ["O", "2i", 0.0786, 0.8008, 0.4536], ["O", "2i", 0.3201, 0.6077, 0.0196], ["O", "2i", 0.4284, 0.2195, 0.0475], ["O", "2i", 0.4718, 0.3314, 0.6015], ["N", "2i", 0.3905, 0.69, 0.9476]], "relaxed_in": "r²SCAN+rVV10", "before_relaxation": {"source": "a measured one from the Crystallography Open Database", "space_group": "P-1", "cell": {"a": 6.692, "b": 7.471, "c": 12.641, "alpha": 100.46, "beta": 93.02, "gamma": 102.04}, "sites": [["C", "2i", 0.0087, 0.3266, 0.3341], ["C", "2i", 0.0401, 0.6208, 0.8475], ["C", "2i", 0.0423, 0.8272, 0.3483], ["C", "2i", 0.0634, 0.1348, 0.856], ["C", "2i", 0.0864, 0.384, 0.2426], ["C", "2i", 0.1193, 0.2732, 0.5176], ["C", "2i", 0.1407, 0.9087, 0.1859], ["C", "2i", 0.153, 0.3295, 0.4248], ["C", "2i", 0.1616, 0.216, 0.6909], ["C", "2i", 0.1987, 0.8898, 0.2893], ["C", "2i", 0.2041, 0.7321, 0.666], ["C", "2i", 0.2163, 0.1975, 0.7956], ["C", "2i", 0.2473, 0.6832, 0.8454], ["C", "2i", 0.2786, 0.2807, 0.6062], ["C", "2i", 0.3322, 0.7375, 0.7558], ["H", "2i", 0.0134, 0.4171, 0.0917], ["H", "2i", 0.0963, 0.121, 0.926], ["H", "2i", 0.2273, 0.4267, 0.2426], ["H", "2i", 0.2417, 0.9519, 0.1431], ["H", "2i", 0.2592, 0.7677, 0.605], ["H", "2i", 0.2898, 0.3783, 0.4168], ["H", "2i", 0.3355, 0.9179, 0.317], ["H", "2i", 0.3531, 0.2271, 0.8234], ["H", "2i", 0.4736, 0.7769, 0.7562], ["O", "2i", 0.0716, 0.7979, 0.4524], ["O", "2i", 0.3159, 0.623, 0.0146], ["O", "2i", 0.4353, 0.2313, 0.0575], ["O", "2i", 0.4636, 0.3313, 0.6041], ["N", "2i", 0.3855, 0.6926, 0.9409]]}}, "measured": ["Measured at 303 K: a = 6.692 Å, b = 7.471 Å, c = 12.641 Å, α = 100.46°, β = 93.02° and γ = 102.04° (Reddy et al., Acta Crystallographica E, 2011; COD 2232526). The relaxed volume is 7.6% smaller. In the measured cell, the relaxed fractional coordinates put every atom but H within 0.15 Å of its measured place, and every H within 0.31 Å. A measured place of H is often rough, above all where it was found with X-rays, which hardly see H and put it too near the atom that it is bonded to."], "notes_on_the_results": {"notes": ["DFT reaches this structure both by itself and after a learned potential has taken the relaxation's first steps. No distortion of lower symmetry was looked for, except any that an order of spins or orbitals brings, so the crystal may be unstable against one.", "Its volume ends 8% smaller than in the measured structure from which it began. The calculation leaves out thermal and zero-point expansion.", "The strongest bonds, judged by their lengths, form separate C₁₅H₉O₄N groups, and the shortest contact between those is H–H at 2.26 Å. Between atoms other than H it is O–O at 3.00 Å.", "No moments survive from a start with parallel spins.", "The band gap is indirect, from the zone-boundary point k = (0, 0.5, −0.5) to a point near k = (0.42, 0.24, 0.35). The least direct gap lies at a point near k = (0.39, 0.33, −0.61). Here k is in the reciprocal axes of the conventional cell.", "In our tests on crystals of molecules, so narrow a gap in r²SCAN+rVV10 was typically 25 to 40% narrower than HSE06's, which may itself be too narrow."]}, "run_times": {"relaxation_and_ground_state": ["The learned potential PET-MAD, first guess at the structure, which DFT may not use (58 atoms): 42 s on 4 vCPUs (AMD EPYC).", "r²SCAN+rVV10 single point, 2 runs (58 atoms, 18 k-points, spin-polarised): 12 to 20 s each on 16 vCPUs (AMD EPYC).", "r²SCAN+rVV10 relaxation, 5 runs (58 atoms): from 10 s (18 k-points, 2 steps) to 33 s (18 k-points, 13 steps) on 16 vCPUs (AMD EPYC), summing to 1.8 min.", "r²SCAN+rVV10 single point with band energies, 3 runs (58 atoms, 18 k-points): from 18 s (bands at 59 k-points) to 26 s (bands at 105 k-points) on 16 vCPUs (AMD EPYC), summing to 62 s.", "Together these used 57 vCPU-minutes."]}}